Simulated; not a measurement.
{"formula": "Ti3Au2Ga3", "space_group": "Immm", "property": "relaxed structure and formation energy", "method": {"name": "r²SCAN", "program": "our DFT code", "known_error": "On alloys and other crystals with few anions or none in our tests, it missed measured formation enthalpies by 0.05 eV per atom and volumes by 1.5% on average. Its competing phases and elements may have used any of our builds. Put on one zero, their energies agreed within 0.13 meV per atom in nine of ten, but about one magnetic run in fifty ended in another state."}, "notes": ["A learned potential took the relaxation's first steps, and DFT finished it. No distortion of lower symmetry was looked for, except any that an order of spins or orbitals brings, so the crystal may be unstable against one.", "The values with spin–orbit coupling rest on a further run, with no atom moved. All the others leave it out. In our tests on six compounds, our DFT code and VASP differed by 0.01 eV per atom on average in the coupling's effect on the formation energy.", "The hull is built from a list of measured and predicted phases of these elements, in the same method. Most of those were relaxed by a learned potential and then loosely by DFT, which in a few left the potential's cell as it was.", "In our tests the cohesive energies of 22 transition metals missed by 0.4 eV per atom on average, and a compound carries its elements' errors in proportion.", "The states at the Fermi level are averaged over about 0.1 eV.", "A label such as Ti1 counts that element's sites, in the structure's order.", "The formation energy is relative to ω-Ti (lower in r²SCAN than its usual form), fcc Au and α-Ga.", "Our list of phases has no other structure of this formula, so none was compared."], "values": {"formation_energy_eV_per_atom": -0.422, "energy_above_hull_meV_per_atom": 79, "cohesive_energy_eV_per_atom": 4.1, "band_gap_eV": 0.0, "states_at_fermi_level_per_eV_per_atom": 0.57, "unenhanced_sommerfeld_coefficient_mJ_per_K2_per_mol_of_atoms": 1.35, "density_g_per_cm3": 9.58, "volume_Å3_per_atom": 16.18, "magnetic_order": "none", "formation_energy_with_spin_orbit_eV_per_atom": -0.433, "band_gap_with_spin_orbit_eV": 0.0, "states_at_fermi_level_with_spin_orbit_per_eV_per_atom": 0.59, "dimensions_of_bonding": 3, "is_polar": false, "nearest_neighbours_Å": {"Ga–Ga": 2.67, "Au–Ga": 2.71, "Ti–Au": 2.73, "Ti–Ga": 2.8}, "neighbours": {"Ti1": "8 Ga (4 at 2.80 and 4 at 2.83 Å) and 4 Ti at 2.82 Å [cuboctahedron]", "Ti2": "4 Au (2 at 2.73 and 2 at 2.98 Å), 6 Ga (4 at 2.81 and 2 at 2.97 Å) and 2 Ti at 2.82 Å [cuboctahedron]", "Au": "4 Ga (2 at 2.71 and 2 at 3.27 Å), 4 Ti (2 at 2.73 and 2 at 2.98 Å) and 4 Au at 2.85 Å", "Ga1": "4 Ga at 2.67 Å and 8 Ti (4 at 2.80 and 4 at 2.97 Å) [cuboctahedron]", "Ga2": "2 Ga at 2.67 Å, 4 Au (2 at 2.71 and 2 at 3.27 Å) and 6 Ti (4 at 2.81 and 2 at 2.83 Å)"}, "lowest_mixture_of_other_formulas": [{"formula": "Ti2Ga3", "space_group": "P4/m", "share_of_atoms": 0.625, "formation_energy_eV_per_atom": -0.507, "structure_is_from": "the Materials Project"}, {"formula": "TiAu2", "space_group": "Cmcm", "share_of_atoms": 0.375, "formation_energy_eV_per_atom": -0.489, "structure_is_from": "our own calculations"}], "energy_above_that_mixture_meV_per_atom": 79}, "structure": {"cell": {"a": 3.739, "b": 4.166, "c": 16.623}, "sites": [["Ti", "2a", 0, 0, 0], ["Ti", "4j", 0.5, 0, 0.1273], ["Au", "4i", 0, 0, 0.2666], ["Ga", "2c", 0.5, 0.5, 0], ["Ga", "4j", 0.5, 0, 0.385]], "relaxed_in": "r²SCAN", "before_relaxation": {"source": "a calculated one from the Alexandria database", "space_group": "Immm", "cell": {"a": 3.729, "b": 4.214, "c": 16.847}, "sites": [["Ti", "2a", 0, 0, 0], ["Ti", "4j", 0.5, 0, 0.1271], ["Au", "4i", 0, 0, 0.2666], ["Ga", "2c", 0.5, 0.5, 0], ["Ga", "4j", 0.5, 0, 0.3849]]}}, "notes_on_the_results": {"notes": ["No lower state came from starting with parallel or opposed spins. The first, coarse run had moments, which died in the relaxation."]}, "run_times": {"relaxation_and_ground_state": ["The learned potential PET-MAD, first guess at the structure, which DFT may not use (8 atoms): 10 s on 4 vCPUs (AMD EPYC).", "Our DFT code, r²SCAN single point, 9 runs (8 atoms): from 9 s (64 k-points, spin-polarised) to 18 s (675 k-points) on 4 vCPUs (AMD EPYC), summing to 2.1 min.", "Our DFT code, r²SCAN single point, 4 runs (16 atoms, spin-polarised, light settings): from 18 s (160 k-points) to 50 s (200 k-points) on 16 vCPUs (AMD EPYC), summing to 1.8 min.", "Our DFT code, r²SCAN relaxation, 2 runs (8 atoms, 320 k-points, spin-polarised): 11 s (6 steps) and 20 s (7 steps) on 16 vCPUs (AMD EPYC).", "Our DFT code, r²SCAN single point with band energies (8 atoms, 392 k-points, bands at 282 k-points): 10 s on 16 vCPUs (AMD EPYC).", "Our DFT code, r²SCAN single point with density of states (8 atoms, 200 k-points, 1,600-point k-mesh for the density of states): 11 s on 16 vCPUs (AMD EPYC).", "Our DFT code, r²SCAN+SOC single point with density of states (8 atoms, 200 k-points, 1,600-point k-mesh for the density of states): 24 s on 16 vCPUs (AMD EPYC).", "Together these used 58 vCPU-minutes."]}}